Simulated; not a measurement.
{"formula": "Hf4Ti2Al3C3", "space_group": "C2/c", "property": "orbital make-up of the electronic states", "method": {"name": "r²SCAN, with Löwdin's projections of the states", "program": "our DFT code", "known_error": "In our tests on 61 crystals, our DFT code and VASP agreed within 0.05 eV on a centre and 1 point on a share nine times in ten, but another choice of orbitals often changes a share by 10 to 60% of itself, and typically moves a centre by 0.1 eV, or by 0.3 for an early metal's d and 0.7 for a metal's p."}, "notes": ["Our DFT code projects the states on free atoms' orbitals, made orthogonal by Löwdin's method, and our own script averages over energy, so counts and shares are approximate.", "A shell's centre is the mean energy of the middle 80% of its filled states, over all its element's atoms, and its marks are the means around their 10% and 90% points. Its count includes its share of the bonds, so a formally empty shell has one too.", "Energies are from the Fermi level, and states are counted down to −17 eV. A shell may have gaps between its marks, so its centre is a mean and needn't be a level. Weight in a distant band can pull a mark far out, and the centre too.", "Densities of states are of both spins, and are converged to about 5%, except beside narrow peaks and in dips. Those at the Fermi level are averaged over about 0.1 eV, so beside a steep edge they take in its tail.", "The rest of the states lies in shells that aren't named, such as most elements' outer s, or in no orbital, as between the atoms. Most metals' empty p shells aren't projected on, so their neighbours' counts and shares take in part of that weight.", "These states are calculated without spin–orbit coupling, which would split Hf 5d."], "structure": {"cell": {"a": 9.6, "b": 5.543, "c": 14.439, "beta": 102.8}, "sites": [["Hf", "8f", 0.1133, 0.0822, 0.0897], ["Hf", "8f", 0.2196, 0.0837, 0.4103], ["Ti", "8f", 0.0574, 0.4162, 0.9207], ["Al", "4e", 0, 0.8851, 0.25], ["Al", "8f", 0.151, 0.4322, 0.2498], ["C", "4c", 0.25, 0.25, 0], ["C", "8f", 0.0817, 0.2548, 0.5]], "relaxed_in": "r²SCAN", "starting_structure": "a calculated one from the Open Quantum Materials Database"}, "values": {"filled_shells": {"Hf 5d": {"electrons_per_atom": 3.0, "centre_eV": -2.7, "lower_mark_eV": null, "upper_mark_eV": -0.6}, "Ti 3d": {"electrons_per_atom": 2.8, "centre_eV": -2.12, "lower_mark_eV": -5.9, "upper_mark_eV": -0.4}, "Al 3p": {"electrons_per_atom": 2.3, "centre_eV": -2.39, "lower_mark_eV": -6.1, "upper_mark_eV": -0.7}, "C 2p": {"electrons_per_atom": 3.3, "centre_eV": -3.45, "lower_mark_eV": -5.1, "upper_mark_eV": -2.2}}, "states_at_the_fermi_level_per_eV_per_atom": 0.31, "mean_states_per_eV_per_atom_in_ranges_from_the_fermi_level": {"−1.5 to 0 eV": 0.61, "−0.3 to 0 eV": 0.33, "0 to 0.3 eV": 0.31, "0 to 1.5 eV": 0.37}, "shares_at_the_fermi_level_percent": {"Hf 5d": 47, "Ti 3d": 33, "Al 3p": 11, "C 2p": 3, "the rest": 7}, "states_at_the_fermi_level_per_eV_per_atom_of_its_element": {"Hf 5d": 0.44, "Ti 3d": 0.61, "Al 3p": 0.14, "C 2p": 0.034}}, "ground_state": {"method": "r²SCAN", "program": "our DFT code", "energy_above_hull_meV_per_atom": 31, "magnetic_order": "none"}, "notes_on_the_results": {"notes": ["Part of Hf 5d lies far down, among the s bands, which pull its lower mark down to −7.8 eV, so that isn't given as a value.", "Within 1.5 eV of the Fermi level the density of states, per eV and atom and averaged over about 0.1 eV, is highest (0.89) at −1.35 eV. It stays above half of that from −1.73 to −0.38 eV, which reaches beyond those 1.5 eV. Within 1.5 eV of the Fermi level it is lowest (0.30) at −0.05 eV."]}, "run_times": {"this_property": ["Our DFT code, r²SCAN single point with density of states (24 atoms, 192 k-points, 980-point k-mesh for the density of states): 4.2 min on 16 vCPUs (Intel Xeon)."]}}